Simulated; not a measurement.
{"formula": "Ag2HgSiTe2Se2", "space_group": "C2", "property": "Seebeck coefficient against doping and temperature", "of": {"carriers": "electrons"}, "method": {"name": "Boltzmann equation at a constant relaxation time, on r²SCAN's bands with spin–orbit coupling and without rVV10", "program": "The DFT code and BoltzTraP2 26.3.1", "known_error": "In our tests on 18 doped crystals with gaps under 1 eV in r²SCAN, it missed 76 measured coefficients by 24 μV/K in the median, and nine in ten by under 100."}, "notes": ["BoltzTraP2 interpolated the bands from 392 k-points that symmetry leaves distinct, and misses further points near the edges by about 1 meV.", "The undoped values hang on the gap, and the coefficient above all on the assumption that electrons and holes have the same relaxation time. At 300 K they hold only for a perfect crystal, since a real one's defects can outnumber so few carriers.", "Each mass is that of one parabolic band with as many electrons and the same conductivity or Seebeck coefficient. Those are of the electrons alone, and count the undoped crystal's own among them.", "The values without an axis are for grains of all orientations side by side. In so low a symmetry the axes are the conductivity's principal ones, which are found anew at each doping and temperature.", "While one sign of carrier conducts, the coefficient depends on how the relaxation time changes with energy, and not on its length. The second set of values has scattering in proportion to the density of states, which in doped crystals missed measurements by more, nearly always falling short, and sometimes had the wrong sign.", "Doping only moves the Fermi level in the static crystal's bands, which is crude at 10²¹ per cm³. Phonon drag and polarons are left out, and whether the crystal can be so doped or so heated isn't calculated.", "The remaining notes are on the crystal's structure and ground state.", "r²SCAN+rVV10 puts Cu's and Ag's filled d levels too high, so such a compound's gap is typically 0.6 to 1.1 eV too narrow, and can close.", "With spin–orbit coupling a gap in r²SCAN+rVV10 is usually too narrow, so it needn't be nearer the real one than the gap without."], "caution": "Some of these results are doubtful; see the notes after them.", "structure": {"cell": {"a": 13.377, "b": 6.056, "c": 6.024, "beta": 115.11}, "sites": [["Ag", "4c", 0.2454, 0, 0.292], ["Hg", "2a", 0, 0.609, 0], ["Si", "2b", 0, 0.0854, 0.5], ["Te", "4c", 0.1346, 0.8299, 0.8264], ["Se", "4c", 0.1062, 0.2772, 0.3553]], "relaxed_in": "r²SCAN+rVV10", "starting_structure": "a calculated one from the Open Quantum Materials Database"}, "values": {"net_doping_per_cm3": [1e+18, 1e+19, 1e+20, 1e+21], "seebeck_coefficient_microvolt_per_K": {"300 K": [-241, -97, -70, null], "600 K": [-367, -212, -125, null], "900 K": [-266, -293, -171, null]}, "seebeck_coefficient_with_scattering_by_density_of_states_microvolt_per_K": {"300 K": [-186, -38, -6, null], "600 K": [-271, -95, -6, null], "900 K": [-256, -156, -32, null]}, "seebeck_coefficient_by_axis_microvolt_per_K": {"best conducting": {"300 K": [-238, -94, -75, null], "600 K": [-367, -218, -133, null], "900 K": [-273, -307, -179, null]}, "second": {"300 K": [-241, -100, -78, null], "600 K": [-378, -226, -137, null], "900 K": [-291, -310, -183, null]}, "third": {"300 K": [-246, -97, -47, null], "600 K": [-355, -186, -86, null], "900 K": [-217, -244, -124, null]}}, "conductivity_over_relaxation_time_1e18_per_ohm_m_s": {"300 K": [0.19, 1.6, 11, null], "600 K": [0.16, 1.4, 10, null], "900 K": [0.37, 1.2, 9.3, null]}, "conductivity_over_relaxation_time_by_axis_1e18_per_ohm_m_s": {"best conducting": {"300 K": [0.21, 1.8, 13, null], "600 K": [0.17, 1.5, 12, null], "900 K": [0.41, 1.4, 11, null]}, "second": {"300 K": [0.19, 1.6, 13, null], "600 K": [0.16, 1.5, 12, null], "900 K": [0.41, 1.4, 11, null]}, "third": {"300 K": [0.16, 1.4, 6.6, null], "600 K": [0.13, 1.1, 5.9, null], "900 K": [0.28, 0.85, 5.1, null]}}, "undoped_seebeck_coefficient_microvolt_per_K": {"300 K": -465, "600 K": -281, "900 K": -218}, "undoped_seebeck_coefficient_with_scattering_by_density_of_states_microvolt_per_K": {"300 K": -804, "600 K": -411, "900 K": -270}, "undoped_seebeck_coefficient_by_axis_microvolt_per_K": {"best conducting": {"300 K": -296, "600 K": -251, "900 K": -222}, "second": {"300 K": -511, "600 K": -277, "900 K": -244}, "third": {"300 K": -695, "600 K": -326, "900 K": -175}}, "undoped_conductivity_over_relaxation_time_1e18_per_ohm_m_s": {"300 K": 7.7e-05, "600 K": 0.03, "900 K": 0.32}, "undoped_conductivity_over_relaxation_time_by_axis_1e18_per_ohm_m_s": {"best conducting": {"300 K": 9.9e-05, "600 K": 0.034, "900 K": 0.36}, "second": {"300 K": 7.6e-05, "600 K": 0.032, "900 K": 0.35}, "third": {"300 K": 5.8e-05, "600 K": 0.025, "900 K": 0.24}}, "undoped_carriers_of_each_sign_per_cm3": {"300 K": 320000000000000.0, "600 K": 1.6e+17, "900 K": 2.1e+18}, "fermi_level_above_the_conduction_band_bottom_eV": {"300 K": [0.0, 0.1, 0.28, null], "600 K": [-0.08, 0.06, 0.25, null], "900 K": [-0.12, -0.01, 0.21, null]}, "conductivity_mass_in_electron_masses": {"300 K": [0.15, 0.18, 0.26, null], "600 K": [0.19, 0.21, 0.28, null], "900 K": [0.24, 0.25, 0.3, null]}, "seebeck_mass_in_electron_masses": {"300 K": [0.14, 0.16, 0.52, null], "600 K": [0.2, 0.25, 0.51, null], "900 K": [0.33, 0.36, 0.53, null]}, "highest_power_factor_over_relaxation_time_1e10_W_per_m_K2_s": {"300 K": 5.4, "600 K": 17, "900 K": 31}, "doping_at_that_power_factor_per_cm3": {"300 K": 1e+20, "600 K": 2e+20, "900 K": 3e+20}, "seebeck_coefficient_at_that_power_factor_microvolt_per_K": {"300 K": -64, "600 K": -101, "900 K": -123}, "with_a_coefficient_of_at_least_100_microvolt_per_K": {"highest_power_factor_over_relaxation_time_1e10_W_per_m_K2_s": {"300 K": 1.5}, "doping_at_that_power_factor_per_cm3": {"300 K": 9e+18}, "seebeck_coefficient_at_that_power_factor_microvolt_per_K": {"300 K": -101}}, "gap_of_these_bands_eV": 0.49}, "ground_state": {"method": "r²SCAN+rVV10", "program": "dft", "energy_above_hull_meV_per_atom": 67, "magnetic_order": "none"}, "notes_on_the_results": {"notes": ["The undoped crystal's own electrons and holes change the coefficient by 10 μV/K or more up to 10¹⁹ per cm³ at 900 K, and the second set's often at heavier doping and lower temperature too. Those values hang on the gap, and on giving electrons and holes the same relaxation time. r²SCAN usually makes a gap too narrow. HSE06 gives these bands a gap of 0.88 eV.", "The bands have a gap of 0.49 eV, against a gap of 0.60 eV without spin–orbit coupling.", "Within 0.3 eV of their bottom, the conduction bands have minima at Γ (one valley) and at the zone-boundary point k = (0.5, 0.5, −0.5) (2 valleys, 0.20 eV higher). Here k is in the reciprocal axes of the conventional cell. Valleys with a barrier of under 15 meV between them count as one.", "A null Seebeck coefficient at one doping is where the Fermi level would lie over 0.5 eV beyond the gap, which wasn't calculated.", "The highest power factor is sought among the dopings of 10¹⁷ to 10²¹ per cm³ that give the coefficient the carriers' own sign, and leave the Fermi level within 0.5 eV of the gap. At 300 K its coefficient is under 100 μV/K in size, so the carriers' own conduction of heat would leave a poor thermoelectric."]}, "run_times": {"this_property": ["r²SCAN single point, 2 runs (8 atoms): 14 s (48 k-points) and 39 s (200 k-points) on 4 vCPUs (AMD EPYC).", "r²SCAN single point with band energies (8 atoms, 120 k-points, bands at 179 k-points): 18 s on 16 vCPUs (AMD EPYC).", "r²SCAN single point with band energies, 3 runs (8 atoms, 120 k-points): from 20 s (bands at 6 k-points) to 32 s (bands at 34 k-points) on 4 vCPUs (AMD EPYC), summing to 81 s.", "r²SCAN+SOC single point with band energies, 4 runs (8 atoms, 96 k-points): from 30 s (bands at 34 k-points) to 67 s (bands at 153 k-points) on 16 vCPUs (AMD EPYC), summing to 3.2 min.", "BoltzTraP2, band interpolation and Boltzmann transport (8 atoms, 10 bands, 392 irreducible k-points): 23 s on 4 vCPUs (AMD EPYC).", "BoltzTraP2, band interpolation and search for valleys (8 atoms, 10 bands, 392 irreducible k-points): 19 s on 4 vCPUs (AMD EPYC).", "Together these used 68 vCPU-minutes."]}}